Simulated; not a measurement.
{"formula": "BaCaZnP2", "space_group": "Cmc2_1", "property": "point defect", "of": {"defect": "interstitial H"}, "method": {"name": "r²SCAN+rVV10 supercell at one k-point, searched from several starting structures in PBEsol, corrected for its size, and set against HSE06's band edges", "program": "VASP 6.6.1, with our DFT code for the band edges and the permittivity, and pydefect 0.10.1 for the correction", "known_error": "Hydrogen's levels were 0.07 eV from measured ones on average in eight semiconductors; formation energies were 0.5 eV off for Schottky and Frenkel pairs, nearly all in halides, and a like calculation of neutral oxygen vacancies was 0.8 eV off."}, "notes": ["Charges from +1 to −1 were calculated, in a supercell of 50 atoms whose images lie 10.9 Å apart. There, at one mean-value k-point, away from Γ, VASP relaxed twelve defect structures with PBEsol, and then, with r²SCAN+rVV10, the best at each charge that the defect held. A relaxation stops, often at its first step in the second functional, once it is predicted to gain under 4 meV more in the first or 8 meV in the second, and that gain is counted. One that runs out of steps may have up to 50 meV left. The size correction (after Kumagai and Oba) uses a static permittivity of 15.6 to 18.4 by axis.", "H₂ is taken as no richer than at 1000 K and 1 bar, and all else is at 0 K.", "Only its likeliest places were calculated, so a lower one may have been missed. Only the nearest neighbours are listed, so longer bonds may be left out."], "caution": "The crystal's structure or ground state is in some doubt; see the notes after the results.", "structure": {"cell": {"a": 4.205, "b": 16.826, "c": 6.932}, "sites": [["Ba", "4a", 0, 0.2021, 0], ["Ca", "4a", 0, 0.0251, 0.2988], ["Zn", "4a", 0, 0.4114, 0.1404], ["P", "4a", 0, 0.1563, 0.5543], ["P", "4a", 0, 0.446, 0.5078]], "relaxed_in": "r²SCAN+rVV10", "starting_structure": "a calculated one from the Open Quantum Materials Database"}, "values": {"host_band_gap_eV": 1.19, "stable_charges": [1, -1], "transition_levels": [{"charges": "+1/-1", "above_valence_band_eV": 0.8, "below_conduction_band_eV": 0.4}], "formation_energy_with_fermi_level_at_valence_band_top_eV": {"+1": 0.45, "-1": 2.05}, "formation_energy_with_fermi_level_in_mid_gap_eV": 1.05, "growth_for_these_energies": {"favours_the_defect": "most", "chemical_potentials_from_elements_at_0_K_eV": {"H": -0.71}, "in_equilibrium_with": ["H₂ gas at 1000 K and 1 bar"]}}, "ground_state": {"method": "r²SCAN+rVV10", "program": "our DFT code", "energy_above_hull_meV_per_atom": 0, "magnetic_order": "none"}, "notes_on_the_results": {"notes": ["Aligned by the mean electrostatic potential, HSE06's valence-band top lies 0.23 eV below r²SCAN+rVV10's, and its conduction-band bottom 0.15 eV above r²SCAN+rVV10's, whose gap is 0.82 eV with the supercell's settings. Unless it is said below, a deep level stays put while those edges move, so its depth changes by that edge's shift.", "The level (+1/−1) takes more than one electron at once (negative U), and there the charge 0 lies 0.38 eV higher by a hydrogen-like estimate.", "At a charge of +1, it has 1 P at 1.46 Å. At a charge of −1, it has 1 Zn at 1.78 Å and 3 Ba at 2.42 to 2.57 Å.", "The remaining notes are on the crystal's structure and ground state.", "At its size, the gap in r²SCAN+rVV10 is typically 20 to 40% too narrow, by our tests, and can be under half the real one."]}, "run_times": {"this_property": ["Our DFT code, r²SCAN single point, 2 runs (10 atoms): 11 s (48 k-points) and 21 s (162 k-points) on 4 vCPUs (AMD EPYC).", "Our DFT code, r²SCAN single point with band energies (10 atoms, 135 k-points, bands at 99 k-points): 15 s on 16 vCPUs (AMD EPYC).", "Our DFT code, r²SCAN single point with band energies (10 atoms, 135 k-points, bands at 8 k-points): 18 s on 4 vCPUs (AMD EPYC).", "Our DFT code, HSE06 single point (10 atoms, 80 k-points): 99 s on 16 vCPUs (AMD EPYC).", "Our DFT code, r²SCAN single point with band energies (10 atoms, 135 k-points, bands at 4 k-points): 17 s on 4 vCPUs (AMD EPYC).", "Our DFT code, r²SCAN DFPT Γ-point phonons, permittivity and Born charges with their ground state (10 atoms, 135 k-points, further k-points of its own for the field's response): 72 s on 16 vCPUs (AMD EPYC).", "pydefect, finite-size charge corrections, 12 runs: 2 to 3 s each on 4 vCPUs (AMD EPYC), summing to 25 s.", "Its runs, timed or not, include those on the perfect crystal, and any on an element, but not those behind its hull of competing phases."]}}